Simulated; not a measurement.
{"fragment": "CH3F", "formula": "CH3F", "face": "Co(0001)", "about": "Part of a network of reactions for the thermal atomic layer deposition of Co on itself. The slab was cut from the crystal at rev-vdW-DF2's lattice (a = 2.478, c = 4.003 Å), and is 6.0 Å thick, with its lowest 50% of atoms held. It's a magnet in rev-vdW-DF2, with up to 1.7 μB on an atom, and the learned potentials that proposed its structures take no spin. In rev-vdW-DF2's tests of this slab with Cl, CO and an adatom, a finer k-mesh than the energies' moved an energy of adsorption by up to 0.02 eV (1.2%), a wider cell (where the site was the same) by 0.01 eV (0.7%), and more held layers by 0.02 eV (0.9%), where the percentages are of those energies' mean size. r²SCAN+rVV10 makes the clean slab a stronger magnet than rev-vdW-DF2 does (1.80 μB an atom against 1.67), and can stand apart on it: counted from CH₄ and H₂, it puts a C atom 0.67 eV higher, against at most 0.13 on the pure metals without spin.", "method": "Plane-wave PAW DFT. rev-vdW-DF2 made the structures and vibrations, from starts that learned potentials proposed, and r²SCAN+rVV10, optB88-vdW and RPBE are single points on those structures. optB88-vdW is close kin to rev-vdW-DF2, so their agreement shows little, and RPBE has no dispersion, so it binds large fragments too weakly. A star marks what is adsorbed. Each fragment is alone in its cell on a clean face, where a film that grows is crowded and rough. Energies are electronic, with no zero-point energy unless they say so. The slab is Co64, with its lowest 32 atoms held, in a cell of 0.85 nm² by 22.5 Å, with a dipole correction. Its k-mesh is 2×2 shifted for structures and 3×3 shifted for energies, which are extrapolated from a Gaussian smearing of 0.2 eV. Each energy had a search for lower electronic states. rev-vdW-DF2's also tested for a magnet, and the other methods have spin only where it found one. Free molecules and solids were relaxed in rev-vdW-DF2 too, in cells and meshes of their own, and each method has one cutoff for them and the slab. Atoms count as bonded within 1.22 times the sum of their covalent radii plus 0.1 Å, and hollows of different stacking aren't told apart. Wavenumbers are with the slab held still, so by the reduced mass the stretch of a bond to one of its atoms is too low, by up to about half where that atom is much the lighter.", "search": "The learned potential PET-MAD relaxed 40 starts, which were made by docking it at random sites. It then tried 16 changes to the lowest. Another learned potential relaxed 96 more starts. DFT relaxed 5 of the proposed structures.", "known_errors": ["Against 9 binding energies of H, O and small molecules on Ru, Rh and Ir, derived from measurements, the mean absolute error was 0.33 eV (29% of the mean size) in rev-vdW-DF2, 0.49 (43%) in r²SCAN+rVV10, 0.33 (29%) in optB88-vdW and 0.29 (25%) in RPBE. In rev-vdW-DF2, all of them were too strong. RPBE's error is mostly that of NH₃ and two alkanes, which it binds too weakly or not at all. In rev-vdW-DF2, 7 differences between them of over 0.2 eV (0.61 on average) were 25% off, and 100% had the right sign. So rev-vdW-DF2 missed our pass mark (0.2 eV and 25%, with differences under 50% off and 85% right in sign). Trends between faces are barely tested. No measured case had a halogen, a precursor or a large ligand, or was on Mo or a compound.", "A random 75 early fragments were searched again, about three times as hard and from another seed. In rev-vdW-DF2 that found a state over 0.1 eV lower (3% of a mean formation energy) in 6 of them, by at most 0.8 eV. The larger ones among them had had about 50 to 65 starts on PET-MAD, where later ones have 112."], "adsorption_energy_eV": {"reaction": "CH3F(g) → CH3F*", "rev-vdW-DF2": -0.22, "r²SCAN+rVV10": -0.32, "optB88-vdW": -0.27, "RPBE": 0.13, "range": "0.45 eV, 191% of their mean size (0.10 eV without RPBE)", "signs": "differ, but only by RPBE's"}, "formation_energy_eV": {"reaction": "CH4(g) + HF(g) → CH3F* + H2(g)", "rev-vdW-DF2": 0.89, "r²SCAN+rVV10": 0.88, "optB88-vdW": 0.8, "RPBE": 1.34, "range": "0.54 eV, 55% of their mean size (0.09 eV without RPBE)", "signs": "agree"}, "desorption": {"about": "Whole, by detailed balance with an ideal gas, assuming that every collision sticks with no barrier, on 15 sites a nm². It may react sooner. The adsorbate's atoms vibrate harmonically on a rigid slab, with imaginary modes and those under 50 cm⁻¹ raised to that, which understates the entropy of what is loosely bound.", "°C": [200, 300, 400], "rev-vdW-DF2_zero_point_change_on_adsorbing_eV": 0.02, "free_energy_of_adsorption_at_10_Pa_eV": {"rev-vdW-DF2": [0.78, 0.97, 1.16], "r²SCAN+rVV10": [0.67, 0.87, 1.05], "optB88-vdW": [0.72, 0.91, 1.1]}, "log10_rate_constant_per_s": {"rev-vdW-DF2": [12.4, 12.6, 12.7], "r²SCAN+rVV10": [11.3, 11.7, 12.0], "optB88-vdW": [11.8, 12.1, 12.3], "range": [1.1, 0.9, 0.7]}, "unbound_at_this_structure_or_too_weakly_bound_for_a_rate_in": ["RPBE"]}, "in_rev-vdW-DF2": {"bonded": "no bond to the slab", "bonds_to_the_slab_Å": "none, and the nearest contact is 2.50 Å", "own_bonds_Å": {"C1–H2": 1.1, "C1–H3": 1.1, "C1–H4": 1.1, "C1–F5": 1.42}, "bader_charge_e": -0.04, "bader_charges_e": {"C1": 0.51, "H2": 0.04, "H3": 0.04, "H4": 0.04, "F5": -0.66}, "work_function_eV": {"clean": 5.21, "with_it": 4.53}, "moment_of_the_cell_μB": {"clean": 106.89, "with_it": 106.86}, "largest_move_of_a_slab_atom_Å": 0.05, "wavenumbers_cm-1": "37 45 55 79 91 125 948 1142 1143 1416 1430 1431 2945 3031 3048", "poses_and_their_eV_above_it_on_the_structures_mesh": [["no bond to the slab", 0.0], ["no bond to the slab", 0.09]], "structure_Å": "C1 0.00 0.00 3.34; H2 -0.02 1.07 3.08; H3 0.99 -0.43 3.11; H4 -0.27 -0.16 4.39; F5 -0.97 -0.67 2.55"}, "run_times": ["a search for a fragment's poses with the learned potential PET-MAD (69 atoms): 187 s on 16 vCPUs (AMD EPYC).", "relaxations with a learned potential, and not DFT (69 atoms): 16 s on one shared H100.", "rev-vdW-DF2 relaxation of a slab, 6 runs (64 to 69 atoms): 82 to 599 s each on 16 vCPUs (AMD EPYC, Intel Xeon).", "rev-vdW-DF2 single point on a slab, with a search for lower electronic states, 3 runs (64 to 69 atoms): 138 to 732 s each on 16 vCPUs (Intel Xeon).", "r²SCAN+rVV10 single point on a slab, with a search for lower electronic states, 2 runs (64 to 69 atoms): 241 to 318 s each on 16 vCPUs (AMD EPYC).", "optB88-vdW single point on a slab, with a search for lower electronic states, 2 runs (64 to 69 atoms): 237 to 277 s each on 16 vCPUs (Intel Xeon).", "RPBE single point on a slab, with a search for lower electronic states, 2 runs (64 to 69 atoms): 124 to 234 s each on 16 vCPUs (AMD EPYC, Intel Xeon).", "rev-vdW-DF2 force constants of an adsorbate by finite differences in the DFT code (69 atoms): 1,354 s on 16 vCPUs (AMD EPYC)."]}